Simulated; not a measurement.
{"formula": "Cs2SiS3", "space_group": "C2/m", "property": "Seebeck coefficient against doping and temperature", "of": {"carriers": "holes"}, "method": {"name": "Boltzmann equation at a constant relaxation time, on r²SCAN's bands with spin–orbit coupling and without rVV10", "program": "The DFT code and BoltzTraP2 26.3.1", "known_error": "In our only tests with gaps over 1 eV in r²SCAN, on three oxides and TiCoSb, whose gaps reach 2.2 eV, it fell short of all 14 measured coefficients, typically by a third. Our checks add no k-points between the lines that a note describes, so a value can occasionally be off by several times what they show, above all where many bands cross near an edge, as in a supercell."}, "notes": ["Each mass is that of one parabolic band with as many holes and the same conductivity or Seebeck coefficient.", "The values without an axis are for grains of all orientations side by side. In so low a symmetry the axes are the conductivity's principal ones, which are found anew at each doping and temperature.", "While one sign of carrier conducts, the coefficient depends on how the relaxation time changes with energy, and not on its length. The second set of values has scattering in proportion to the density of states, which in doped crystals missed measurements by more, nearly always falling short, and sometimes had the wrong sign.", "Doping only moves the Fermi level in the static crystal's bands, which is crude at 10²¹ per cm³. Phonon drag and polarons are left out, and whether the crystal can be so doped or so heated isn't calculated.", "The remaining notes are on the crystal's structure and ground state.", "The gap in r²SCAN+rVV10 is typically 20 to 30% too narrow, by our tests."], "caution": "Some of these results are doubtful; see the notes after them.", "values": {"net_doping_per_cm3": [1e+18, 1e+19, 1e+20, 1e+21], "seebeck_coefficient_microvolt_per_K": {"300 K": [722, 524, 325, 127], "600 K": [775, 576, 378, 179], "900 K": [807, 608, 410, 212]}, "seebeck_coefficient_with_scattering_by_density_of_states_microvolt_per_K": {"300 K": [693, 494, 298, 115], "600 K": [782, 584, 386, 196], "900 K": [826, 627, 429, 234]}, "seebeck_coefficient_by_axis_microvolt_per_K": {"best conducting": {"300 K": [711, 513, 314, 108], "600 K": [745, 547, 348, 142], "900 K": [844, 645, 447, 248]}, "second": {"300 K": [746, 547, 350, 160], "600 K": [815, 617, 419, 223], "900 K": [765, 567, 368, 163]}, "third": {"300 K": [716, 517, 319, 124], "600 K": [764, 565, 366, 166], "900 K": [805, 607, 409, 212]}}, "conductivity_over_relaxation_time_1e18_per_ohm_m_s": {"300 K": [0.004, 0.04, 0.39, 3.2], "600 K": [0.0024, 0.024, 0.24, 2.1], "900 K": [0.0018, 0.018, 0.18, 1.6]}, "conductivity_over_relaxation_time_by_axis_1e18_per_ohm_m_s": {"best conducting": {"300 K": [0.0068, 0.068, 0.66, 5.2], "600 K": [0.0035, 0.035, 0.34, 2.8], "900 K": [0.0025, 0.025, 0.25, 2.5]}, "second": {"300 K": [0.0035, 0.035, 0.35, 3.1], "600 K": [0.0028, 0.028, 0.28, 2.7], "900 K": [0.0022, 0.022, 0.22, 1.9]}, "third": {"300 K": [0.0017, 0.017, 0.17, 1.3], "600 K": [0.00097, 0.0097, 0.095, 0.82], "900 K": [0.0007, 0.007, 0.069, 0.63]}}, "fermi_level_below_the_valence_band_top_eV": {"300 K": [-0.17, -0.11, -0.05, 0.02], "600 K": [-0.39, -0.27, -0.15, -0.02], "900 K": [-0.62, -0.44, -0.26, -0.07]}, "conductivity_mass_in_electron_masses": {"300 K": [7.0, 7.0, 7.2, 8.8], "600 K": [12, 12, 12, 13], "900 K": [16, 16, 16, 17]}, "seebeck_mass_in_electron_masses": {"300 K": [5.9, 5.9, 5.8, 4.8], "600 K": [4.4, 4.4, 4.4, 4.0], "900 K": [3.8, 3.8, 3.7, 3.5]}, "highest_power_factor_over_relaxation_time_1e10_W_per_m_K2_s": {"300 K": 6.2, "600 K": 6.8, "900 K": 7.4}, "doping_at_that_power_factor_per_cm3": {"300 K": 5e+20, "600 K": 8e+20, "900 K": 1e+21}, "seebeck_coefficient_at_that_power_factor_microvolt_per_K": {"300 K": 193, "600 K": 196, "900 K": 212}, "gap_of_these_bands_eV": 3.43}, "structure": {"cell": {"a": 13.57, "b": 7.123, "c": 9.83, "beta": 124.89}, "sites": [["Cs", "4i", 0.0782, 0, 0.3569], ["Cs", "4i", 0.2979, 0, 0.1865], ["Si", "4i", 0.3881, 0, 0.8252], ["S", "4g", 0, 0.2734, 0], ["S", "4i", 0.2186, 0, 0.7796], ["S", "4i", 0.392, 0, 0.6174]], "relaxed_in": "r²SCAN+rVV10", "starting_structure": "a calculated one from the Materials Project"}, "ground_state": {"method": "r²SCAN+rVV10", "program": "dft", "energy_above_hull_meV_per_atom": 0, "magnetic_order": "none"}, "notes_on_the_results": {"notes": ["The holes are so heavy that they may hop rather than move in bands, which the calculation assumes.", "The bands have a gap of 3.43 eV, against a gap of 3.43 eV without spin–orbit coupling.", "Within 0.3 eV of their top, the valence bands have maxima at Γ (one valley), at the zone-boundary point k = (1, 0, −0.5) (one valley, 0.01 eV lower), at a point near k = (0.53, 0, −0.1) (2 valleys, 0.08 eV lower) and at the zone-boundary point k = (0, 0, 0.5) (one valley, 0.24 eV lower). Here k is in the reciprocal axes of the conventional cell. Valleys with a barrier of under 15 meV between them count as one. Where two bands cross, the interpolation can make the crossing look like a valley.", "The sums count the calculated bands' states within 1.2 eV of the band edges, with BoltzTraP2's limit on the Fermi function's argument (fd._FD_XMAX) set to 60. For the second set, our script finds the mean squared velocity at each energy in bins of 0.005 meV, on up to eight randomly shifted k-meshes.", "BoltzTraP2 interpolated the bands from 321 k-points that symmetry leaves distinct, and misses further points near the edges by about 2 meV. The crystal's lattice planes lie up to 8.1 Å apart, so each k-point near a band edge was put on a line of 16 across the zone, at right angles to those planes. As a check, the sums were repeated with lines of half as many, and with a Fourier series that is smoother from one line to the next, each time with other random shifts. That changes the given tables of Seebeck coefficients and conductivities by 2% or less, with a coefficient's size taken as at least 86 μV/K and at most 500.", "The highest power factor is sought among the dopings of 10¹⁷ to 10²¹ per cm³ that give the coefficient the carriers' own sign, and leave the Fermi level within 0.5 eV of the gap. At 900 K it is still rising at one of those limits."]}, "run_times": {"this_property": ["r²SCAN single point, 2 runs (12 atoms): 10 s (30 k-points) and 18 s (108 k-points) on 4 vCPUs (AMD EPYC).", "r²SCAN single point with band energies, 2 runs (12 atoms, 30 k-points): 7 s (bands at 48 k-points) and 9 s (bands at 73 k-points) on 16 vCPUs (AMD EPYC).", "r²SCAN+SOC single point with band energies, 2 runs (12 atoms, 30 k-points): 19 s (bands at 35 k-points) and 45 s (bands at 104 k-points) on 16 vCPUs (Intel Xeon).", "r²SCAN+SOC single point with band energies (12 atoms, 30 k-points, bands at 220 k-points): 46 s on 16 vCPUs (Intel Xeon).", "BoltzTraP2, band interpolation and Boltzmann transport, 3 runs (12 atoms, 13 bands): from 8 s (321 irreducible k-points) to 9 s (165 irreducible k-points) on 4 vCPUs (AMD EPYC), summing to 26 s.", "BoltzTraP2, band interpolation and search for valleys (12 atoms, 13 bands, 107 irreducible k-points): 2 s on 4 vCPUs (AMD EPYC).", "Together these used 37 vCPU-minutes."]}}